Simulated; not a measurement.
{"material": "amorphous Si₀.₉Al₀.₁O₁.₆₇N₀.₁₉ on 4H-SiC", "family": "amorphous insulators on GaN and silicon carbide", "design": {"channel": "4H-SiC", "host": "Si", "guest": "Al", "share": 0.1, "nitrogen": 0.1}, "what": "one periodic stack of amorphous Si₀.₉Al₀.₁O₁.₆₇N₀.₁₉ and 4H-SiC(0001), with two interfaces", "formula": "Al4C120H24N8O76Si155", "method": "Quenched from the melt with the learned potential PET-MAD, and partly relaxed in r²SCAN with the channel's inner planes held. The barriers use this stack's line-up, HSE06 edges for the channel, and dielectric-dependent PBE0 edges for the vibrating glass. The channel is two mirrored halves, whose backs are capped with hydrogen and face each other across a gap.", "check_against_measurements": {"summary": "Barriers for holes were compared with 18 photoemission values from three groups, mostly of simple oxides on GaN. A change of insulator within one group's values was 0.63 eV off, against 1.03 eV for predicting no change, but among the metal oxides alone it was hardly better than predicting no change. Barriers for electrons failed the same check (1.6 eV off, no better than no change), and oxynitrides, the interface's own dipole and the other properties are unchecked.", "properties": {"barrier for holes": {"bar": "missed, with an error in a change of 0.63 eV, where 0.5 was allowed and predicting no change gives 1.03", "least_change_taken_as_resolved": "0.65 eV"}}, "failed": {"barrier for electrons": "an error in a change of 1.63 eV, against a bar of 0.50 and 1.60 for predicting no change"}}, "known_limit": "Against 12 measured cases on GaN and SiC, ten of this method's conduction edges were within about 0.8 eV, as often high as low. MgO's was about 3 eV too low, and that of an oxide of Al and Ti 1.5 eV too high. So a change in the barrier for electrons between insulators was no better than predicting none.", "caveats": ["By our own rule, a cell is partly crystallised if its cations' strongest Bragg peak is over half a perfect crystal's. Glassy ones have 0.15 to 0.4 of it, and some lie between.", "The hybrid's gaps of these glasses can miss those of real films by about 2 eV either way. Silica's is 9.9 eV against a measured 8.9 (Afanas'ev and Stesmans, 2000), and MgO's barriers on GaN are 2.3 eV for holes and 0.1 for electrons, against a measured 1.2 and 2.8 (Supardan and colleagues, 2019)."], "against_photoemission": "This very pair wasn't compared. In the check's SiO₂ on 4H-SiC, the insulator's conduction edge over the channel's valence edge is 0.13 eV above one group's measured value, and the barrier for holes is 0.88 eV above one group's measured value. Nitrogen moves the valence edge, and this design may miss by another amount.", "quench_ps": 13.8, "partly_crystallised": false, "strongest_bragg_peak_of_the_cations": 0.285, "barriers_ev": {"electrons": 3.082, "holes": 1.867}, "r2scan_gap_at_one_k_point_ev": 1.765, "largest_force_left_ev_angstrom": 0.117, "structure_from_learned_potential": {"lattice_angstrom": [[9.228, 5.328, 0.0], [-9.228, 5.328, 0.0], [0.0, 0.0, 47.054]], "sites_fractional": [["Si", 0.9978, 0.5031, 0.5811], ["Si", 0.1618, 0.8366, 0.5813], ["Si", 0.0032, 0.0067, 0.5804], ["Si", 0.1688, 0.3371, 0.582], ["Si", 0.3271, 0.6702, 0.585], ["Si", 0.3337, 0.1738, 0.5824], ["Si", 0.4979, 0.5042, 0.5822], ["Si", 0.6805, 0.8395, 0.5855], ["Si", 0.4958, 0.0098, 0.5855], ["Si", 0.667, 0.339, 0.5807], ["Si", 0.832, 0.6669, 0.5796], ["Si", 0.8318, 0.1706, 0.5819], ["C", 0.1653, 0.6704, 0.569], ["C", 0.3314, 0.0041, 0.5695], ["C", 0.169, 0.1722, 0.5681], ["C", 0.3325, 0.5071, 0.5693], ["C", 0.5033, 0.8394, 0.5745], ["C", 0.5003, 0.3385, 0.5684], ["C", 0.6652, 0.6698, 0.5694], ["C", 0.8343, 0.0056, 0.5688], ["C", 0.6638, 0.1689, 0.5696], ["C", 0.8334, 0.5017, 0.5667], ["C", 0.9971, 0.8361, 0.5678], ["C", 0.0008, 0.3364, 0.5697], ["Si", 0.1667, 0.6671, 0.5289], ["Si", 0.3334, 0.001, 0.5292], ["Si", 0.1675, 0.1678, 0.5285], ["Si", 0.3331, 0.5016, 0.5291], ["Si", 0.5008, 0.8346, 0.5307], ["Si", 0.4999, 0.3342, 0.5286], ["Si", 0.6658, 0.6673, 0.529], ["Si", 0.8328, 0.0006, 0.5288], ["Si", 0.6654, 0.1663, 0.5291], ["Si", 0.8333, 0.5001, 0.5277], ["Si", 0.9997, 0.8337, 0.5282], ["Si", 0.0003, 0.3336, 0.5289], ["C", 0.1667, 0.5, 0.5156], ["C", 0.3333, 0.8333, 0.5156], ["C", 0.1667, 1.0, 0.5156], ["C", 0.3333, 0.3333, 0.5156], ["C", 0.5, 0.6667, 0.5156], ["C", 0.5, 0.1667, 0.5156], ["C", 0.6667, 0.5, 0.5156], ["C", 0.8333, 0.8333, 0.5156], ["C", 0.6667, 1.0, 0.5156], ["C", 0.8333, 0.3333, 0.5156], ["C", 0.0, 0.6667, 0.5156], ["C", 0.0, 0.1667, 0.5156], ["Si", 0.1667, 0.5, 0.4754], ["Si", 0.3333, 0.8333, 0.4754], ["Si", 0.1667, 1.0, 0.4754], ["Si", 0.3333, 0.3333, 0.4754], ["Si", 0.5, 0.6667, 0.4754], ["Si", 0.5, 0.1667, 0.4754], ["Si", 0.6667, 0.5, 0.4754], ["Si", 0.8333, 0.8333, 0.4754], ["Si", 0.6667, 1.0, 0.4754], ["Si", 0.8333, 0.3333, 0.4754], ["Si", 0.0, 0.6667, 0.4754], ["Si", 0.0, 0.1667, 0.4754], ["C", 0.1667, 0.6667, 0.462], ["C", 0.3333, 0.0, 0.462], ["C", 0.1667, 0.1667, 0.462], ["C", 0.3333, 0.5, 0.462], ["C", 0.5, 0.8333, 0.462], ["C", 0.5, 0.3333, 0.462], ["C", 0.6667, 0.6667, 0.462], ["C", 0.8333, 0.0, 0.462], ["C", 0.6667, 0.1667, 0.462], ["C", 0.8333, 0.5, 0.462], ["C", 0.0, 0.8333, 0.462], ["C", 0.0, 0.3333, 0.462], ["Si", 0.1667, 0.6667, 0.4219], ["Si", 0.3333, 0.0, 0.4219], ["Si", 0.1667, 0.1667, 0.4219], ["Si", 0.3333, 0.5, 0.4219], ["Si", 0.5, 0.8333, 0.4219], ["Si", 0.5, 0.3333, 0.4219], ["Si", 0.6667, 0.6667, 0.4219], ["Si", 0.8333, 0.0, 0.4219], ["Si", 0.6667, 0.1667, 0.4219], ["Si", 0.8333, 0.5, 0.4219], ["Si", 0.0, 0.8333, 0.4219], ["Si", 0.0, 0.3333, 0.4219], ["C", 1.0, 0.5, 0.4086], ["C", 0.1667, 0.8333, 0.4086], ["C", 0.0, 0.0, 0.4086], ["C", 0.1667, 0.3333, 0.4086], ["C", 0.3333, 0.6667, 0.4086], ["C", 0.3333, 0.1667, 0.4086], ["C", 0.5, 0.5, 0.4086], ["C", 0.6667, 0.8333, 0.4086], ["C", 0.5, 1.0, 0.4086], ["C", 0.6667, 0.3333, 0.4086], ["C", 0.8333, 0.6667, 0.4086], ["C", 0.8333, 0.1667, 0.4086], ["Si", 1.0, 0.5, 0.3684], ["Si", 0.1667, 0.8333, 0.3684], ["Si", 0.0, 0.0, 0.3684], ["Si", 0.1667, 0.3333, 0.3684], ["Si", 0.3333, 0.6667, 0.3684], ["Si", 0.3333, 0.1667, 0.3684], ["Si", 0.5, 0.5, 0.3684], ["Si", 0.6667, 0.8333, 0.3684], ["Si", 0.5, 1.0, 0.3684], ["Si", 0.6667, 0.3333, 0.3684], ["Si", 0.8333, 0.6667, 0.3684], ["Si", 0.8333, 0.1667, 0.3684], ["C", 0.1667, 0.6667, 0.355], ["C", 0.3333, 0.0, 0.355], ["C", 0.1667, 0.1667, 0.355], ["C", 0.3333, 0.5, 0.355], ["C", 0.5, 0.8333, 0.355], ["C", 0.5, 0.3333, 0.355], ["C", 0.6667, 0.6667, 0.355], ["C", 0.8333, 0.0, 0.355], ["C", 0.6667, 0.1667, 0.355], ["C", 0.8333, 0.5, 0.355], ["C", 0.0, 0.8333, 0.355], ["C", 0.0, 0.3333, 0.355], ["H", 0.1667, 0.6667, 0.3322], ["H", 0.3333, 0.0, 0.3322], ["H", 0.1667, 0.1667, 0.3322], ["H", 0.3333, 0.5, 0.3322], ["H", 0.5, 0.8333, 0.3322], ["H", 0.5, 0.3333, 0.3322], ["H", 0.6667, 0.6667, 0.3322], ["H", 0.8333, 0.0, 0.3322], ["H", 0.6667, 0.1667, 0.3322], ["H", 0.8333, 0.5, 0.3322], ["H", 0.0, 0.8333, 0.3322], ["H", 0.0, 0.3333, 0.3322], ["Si", 0.9993, 0.4985, 0.0004], ["Si", 0.1617, 0.8258, 0.997], ["Si", 0.0047, 0.0066, 0.9964], ["Si", 0.1671, 0.3365, 0.9989], ["Si", 0.3338, 0.6709, 0.9973], ["Si", 0.3347, 0.1661, 0.0066], ["Si", 0.5028, 0.5044, 0.9999], ["Si", 0.6642, 0.8315, 0.0001], ["Si", 0.5071, 0.9984, 0.9987], ["Si", 0.6711, 0.3343, 0.0014], ["Si", 0.8328, 0.6695, 0.0007], ["Si", 0.8356, 0.1683, 0.0024], ["C", 0.1669, 0.6659, 0.013], ["C", 0.3345, 0.9974, 0.0105], ["C", 0.1685, 0.169, 0.0126], ["C", 0.334, 0.5021, 0.0117], ["C", 0.4998, 0.833, 0.0138], ["C", 0.5015, 0.3347, 0.0126], ["C", 0.6666, 0.6675, 0.0148], ["C", 0.8363, 0.9993, 0.012], ["C", 0.6657, 0.1655, 0.0145], ["C", 0.8341, 0.5029, 0.0142], ["C", 0.0026, 0.8388, 0.0114], ["C", 0.0033, 0.3341, 0.0147], ["Si", 0.1666, 0.6663, 0.0529], ["Si", 0.3334, 0.9983, 0.0532], ["Si", 0.1659, 0.1668, 0.0538], ["Si", 0.3332, 0.5014, 0.0527], ["Si", 0.4998, 0.8329, 0.0534], ["Si", 0.5008, 0.3344, 0.0541], ["Si", 0.6664, 0.6671, 0.054], ["Si", 0.834, 0.9991, 0.053], ["Si", 0.6664, 0.1659, 0.054], ["Si", 0.8341, 0.5009, 0.0538], ["Si", 0.0003, 0.8344, 0.0525], ["Si", 0.0012, 0.3342, 0.0539], ["C", 0.1667, 0.5, 0.0668], ["C", 0.3333, 0.8333, 0.0668], ["C", 0.1667, 1.0, 0.0668], ["C", 0.3333, 0.3333, 0.0668], ["C", 0.5, 0.6667, 0.0668], ["C", 0.5, 0.1667, 0.0668], ["C", 0.6667, 0.5, 0.0668], ["C", 0.8333, 0.8333, 0.0668], ["C", 0.6667, 1.0, 0.0668], ["C", 0.8333, 0.3333, 0.0668], ["C", 0.0, 0.6667, 0.0668], ["C", 0.0, 0.1667, 0.0668], ["Si", 0.1667, 0.5, 0.107], ["Si", 0.3333, 0.8333, 0.107], ["Si", 0.1667, 1.0, 0.107], ["Si", 0.3333, 0.3333, 0.107], ["Si", 0.5, 0.6667, 0.107], ["Si", 0.5, 0.1667, 0.107], ["Si", 0.6667, 0.5, 0.107], ["Si", 0.8333, 0.8333, 0.107], ["Si", 0.6667, 1.0, 0.107], ["Si", 0.8333, 0.3333, 0.107], ["Si", 0.0, 0.6667, 0.107], ["Si", 0.0, 0.1667, 0.107], ["C", 0.1667, 0.6667, 0.1204], ["C", 0.3333, 0.0, 0.1204], ["C", 0.1667, 0.1667, 0.1204], ["C", 0.3333, 0.5, 0.1204], ["C", 0.5, 0.8333, 0.1204], ["C", 0.5, 0.3333, 0.1204], ["C", 0.6667, 0.6667, 0.1204], ["C", 0.8333, 0.0, 0.1204], ["C", 0.6667, 0.1667, 0.1204], ["C", 0.8333, 0.5, 0.1204], ["C", 0.0, 0.8333, 0.1204], ["C", 0.0, 0.3333, 0.1204], ["Si", 0.1667, 0.6667, 0.1605], ["Si", 0.3333, 0.0, 0.1605], ["Si", 0.1667, 0.1667, 0.1605], ["Si", 0.3333, 0.5, 0.1605], ["Si", 0.5, 0.8333, 0.1605], ["Si", 0.5, 0.3333, 0.1605], ["Si", 0.6667, 0.6667, 0.1605], ["Si", 0.8333, 0.0, 0.1605], ["Si", 0.6667, 0.1667, 0.1605], ["Si", 0.8333, 0.5, 0.1605], ["Si", 0.0, 0.8333, 0.1605], ["Si", 0.0, 0.3333, 0.1605], ["C", 1.0, 0.5, 0.1738], ["C", 0.1667, 0.8333, 0.1738], ["C", 0.0, 0.0, 0.1738], ["C", 0.1667, 0.3333, 0.1738], ["C", 0.3333, 0.6667, 0.1738], ["C", 0.3333, 0.1667, 0.1738], ["C", 0.5, 0.5, 0.1738], ["C", 0.6667, 0.8333, 0.1738], ["C", 0.5, 1.0, 0.1738], ["C", 0.6667, 0.3333, 0.1738], ["C", 0.8333, 0.6667, 0.1738], ["C", 0.8333, 0.1667, 0.1738], ["Si", 1.0, 0.5, 0.214], ["Si", 0.1667, 0.8333, 0.214], ["Si", 0.0, 0.0, 0.214], ["Si", 0.1667, 0.3333, 0.214], ["Si", 0.3333, 0.6667, 0.214], ["Si", 0.3333, 0.1667, 0.214], ["Si", 0.5, 0.5, 0.214], ["Si", 0.6667, 0.8333, 0.214], ["Si", 0.5, 1.0, 0.214], ["Si", 0.6667, 0.3333, 0.214], ["Si", 0.8333, 0.6667, 0.214], ["Si", 0.8333, 0.1667, 0.214], ["C", 0.1667, 0.6667, 0.2274], ["C", 0.3333, 0.0, 0.2274], ["C", 0.1667, 0.1667, 0.2274], ["C", 0.3333, 0.5, 0.2274], ["C", 0.5, 0.8333, 0.2274], ["C", 0.5, 0.3333, 0.2274], ["C", 0.6667, 0.6667, 0.2274], ["C", 0.8333, 0.0, 0.2274], ["C", 0.6667, 0.1667, 0.2274], ["C", 0.8333, 0.5, 0.2274], ["C", 0.0, 0.8333, 0.2274], ["C", 0.0, 0.3333, 0.2274], ["H", 0.1667, 0.6667, 0.2502], ["H", 0.3333, 0.0, 0.2502], ["H", 0.1667, 0.1667, 0.2502], ["H", 0.3333, 0.5, 0.2502], ["H", 0.5, 0.8333, 0.2502], ["H", 0.5, 0.3333, 0.2502], ["H", 0.6667, 0.6667, 0.2502], ["H", 0.8333, 0.0, 0.2502], ["H", 0.6667, 0.1667, 0.2502], ["H", 0.8333, 0.5, 0.2502], ["H", 0.0, 0.8333, 0.2502], ["H", 0.0, 0.3333, 0.2502], ["O", 0.8255, 0.1766, 0.6167], ["O", 0.8836, 0.8099, 0.7643], ["O", 0.9668, 0.8378, 0.6542], ["Si", 0.2741, 0.6741, 0.6537], ["O", 0.2266, 0.8676, 0.8861], ["N", 0.3279, 0.9815, 0.8321], ["Si", 0.8297, 0.5033, 0.6271], ["Si", 0.8313, 0.3281, 0.955], ["O", 0.2214, 0.5188, 0.6682], ["Si", 0.8879, 0.9247, 0.6394], ["O", 0.9129, 0.6774, 0.7031], ["N", 0.6414, 0.8081, 0.9636], ["Si", 0.8642, 0.2153, 0.9014], ["Si", 0.8148, 0.3022, 0.7013], ["N", 0.3351, 0.6901, 0.9607], ["O", 0.7916, 0.1805, 0.7266], ["O", 0.0483, 0.8844, 0.8027], ["Si", 0.6658, 0.6675, 0.9528], ["Si", 0.6704, 0.6945, 0.8495], ["Si", 0.6694, 0.5296, 0.9003], ["N", 0.3447, 0.1985, 0.6189], ["O", 0.5003, 0.6133, 0.8422], ["O", 0.6569, 0.9577, 0.7614], ["Al", 0.1445, 0.6459, 0.9468], ["O", 0.7843, 0.2654, 0.9238], ["Si", 0.1888, 0.0111, 0.8199], ["O", 0.2357, 0.2179, 0.9206], ["N", 0.134, 0.7072, 0.665], ["O", 0.7345, 0.8471, 0.6189], ["O", 0.488, 0.9049, 0.8628], ["O", 0.2201, 0.0103, 0.7468], ["Si", 0.5008, 0.8299, 0.9489], ["O", 0.4418, 0.7883, 0.6634], ["Si", 0.3347, 0.3468, 0.6311], ["O", 0.529, 0.8487, 0.9146], ["O", 0.8294, 0.6446, 0.614], ["O", 0.6805, 0.6624, 0.9192], ["O", 0.4475, 0.6168, 0.7005], ["O", 0.9831, 0.6221, 0.8662], ["O", 0.794, 0.493, 0.9079], ["O", 0.4938, 0.0491, 0.7354], ["O", 0.4809, 0.0392, 0.62], ["O", 0.591, 0.4808, 0.6888], ["O", 0.688, 0.3314, 0.9673], ["O", 0.0982, 0.5716, 0.8029], ["Si", 0.3708, 0.2868, 0.7877], ["Si", 0.0939, 0.5785, 0.7679], ["Si", 0.1495, 0.697, 0.8793], ["O", 0.3354, 0.3622, 0.6651], ["O", 0.7453, 0.0701, 0.8866], ["O", 0.293, 0.6634, 0.6192], ["Si", 0.7238, 0.0318, 0.7926], ["O", 0.8071, 0.2013, 0.7891], ["Al", 0.7522, 0.6411, 0.6851], ["O", 0.0297, 0.0451, 0.9616], ["O", 0.9725, 0.4983, 0.616], ["O", 0.2301, 0.3739, 0.7149], ["O", 0.409, 0.2226, 0.7145], ["O", 0.2257, 0.1491, 0.8007], ["O", 0.6937, 0.7628, 0.6756], ["O", 0.8367, 0.5292, 0.6609], ["Si", 0.5528, 0.7732, 0.686], ["Si", 0.2761, 0.0058, 0.8662], ["O", 0.189, 0.3374, 0.6167], ["O", 0.9687, 0.4527, 0.6988], ["Si", 0.2319, 0.6058, 0.8235], ["O", 0.1499, 0.8021, 0.9633], ["O", 0.324, 0.3552, 0.868], ["O", 0.8126, 0.6789, 0.9664], ["O", 0.5188, 0.2249, 0.6638], ["Al", 0.9075, 0.2788, 0.76], ["O", 0.7915, 0.2353, 0.6694], ["Si", 0.4429, 0.9097, 0.8297], ["O", 0.5121, 0.3955, 0.9078], ["Si", 0.4082, 0.1132, 0.6407], ["O", 0.3692, 0.7576, 0.8123], ["N", 0.0976, 0.6001, 0.9099], ["O", 0.6057, 0.9125, 0.7068], ["Si", 0.6263, 0.0183, 0.7328], ["N", 0.9866, 0.4834, 0.9643], ["O", 0.2483, 0.4616, 0.8236], ["Si", 0.9799, 0.5978, 0.6846], ["O", 0.5277, 0.5164, 0.9656], ["O", 0.8381, 0.1882, 0.9686], ["O", 0.6895, 0.8267, 0.8694], ["O", 0.9215, 0.3517, 0.8796], ["O", 0.6863, 0.3596, 0.6156], ["Si", 0.8719, 0.8461, 0.7971], ["O", 0.6922, 0.5786, 0.8676], ["Si", 0.1253, 0.8495, 0.6488], ["Si", 0.3775, 0.4461, 0.8383], ["O", 0.9857, 0.1925, 0.9179], ["O", 0.7724, 0.7315, 0.8215], ["O", 0.1621, 0.3232, 0.9642], ["O", 0.3379, 0.3832, 0.7661], ["O", 0.1203, 0.7314, 0.7578], ["O", 0.8338, 0.9739, 0.8016], ["O", 0.6845, 0.3266, 0.7087], ["Si", 0.5428, 0.3147, 0.6933], ["O", 0.4474, 0.3791, 0.8163], ["O", 0.2296, 0.6482, 0.8565], ["O", 0.52, 0.9811, 0.9642], ["O", 0.1413, 0.0218, 0.8526], ["N", 0.8922, 0.0451, 0.6624], ["O", 0.3783, 0.1481, 0.8841], ["Si", 0.0992, 0.192, 0.9406], ["O", 0.0106, 0.0107, 0.6145], ["O", 0.5964, 0.0011, 0.8143], ["O", 0.2691, 0.9949, 0.659], ["O", 0.9403, 0.4516, 0.7566], ["O", 0.0562, 0.259, 0.7569], ["O", 0.4766, 0.4902, 0.617], ["Al", 0.069, 0.8578, 0.7605], ["Si", 0.6104, 0.9083, 0.8838], ["Si", 0.3567, 0.2802, 0.8952], ["O", 0.4572, 0.2223, 0.7702], ["Si", 0.9333, 0.5018, 0.8921], ["O", 0.152, 0.8359, 0.6154], ["Si", 0.3136, 0.4676, 0.688], ["Si", 0.2111, 0.3921, 0.7488], ["O", 0.2212, 0.5471, 0.7556], ["Si", 0.8423, 0.1496, 0.6494], ["Si", 0.3894, 0.1198, 0.7418]]}, "structure_after_r2scan": {"lattice_angstrom": [[9.228, 5.328, 0.0], [-9.228, 5.328, 0.0], [0.0, 0.0, 47.054]], "sites_fractional": [["Si", 0.9977, 0.5008, 0.5813], ["Si", 0.1617, 0.8336, 0.5813], ["Si", 0.0031, 0.004, 0.5805], ["Si", 0.1689, 0.3346, 0.5821], ["Si", 0.3268, 0.6671, 0.5851], ["Si", 0.3339, 0.1706, 0.5823], ["Si", 0.4974, 0.5013, 0.5821], ["Si", 0.6801, 0.8363, 0.5855], ["Si", 0.4959, 0.0066, 0.5854], ["Si", 0.6665, 0.3364, 0.5807], ["Si", 0.8316, 0.6646, 0.5798], ["Si", 0.8317, 0.1677, 0.5821], ["C", 0.1652, 0.668, 0.569], ["C", 0.3312, 0.0011, 0.5695], ["C", 0.1688, 0.1697, 0.5681], ["C", 0.3323, 0.505, 0.5693], ["C", 0.5031, 0.8367, 0.5747], ["C", 0.5002, 0.336, 0.5684], ["C", 0.6647, 0.6671, 0.5693], ["C", 0.8343, 0.0033, 0.5689], ["C", 0.6641, 0.1667, 0.5697], ["C", 0.8331, 0.4996, 0.5667], ["C", 0.9971, 0.8338, 0.5679], ["C", 0.0005, 0.334, 0.5699], ["Si", 0.1665, 0.6666, 0.529], ["Si", 0.3332, 0.0006, 0.5292], ["Si", 0.1674, 0.1673, 0.5286], ["Si", 0.333, 0.5014, 0.5292], ["Si", 0.5009, 0.834, 0.5308], ["Si", 0.5, 0.3339, 0.5287], ["Si", 0.6657, 0.6668, 0.529], ["Si", 0.8329, 0.0003, 0.529], ["Si", 0.6656, 0.166, 0.5292], ["Si", 0.8333, 0.4999, 0.5278], ["Si", 0.9995, 0.8332, 0.5284], ["Si", 0.0003, 0.3333, 0.5291], ["C", 0.1667, 0.5, 0.5156], ["C", 0.3333, 0.8333, 0.5156], ["C", 0.1667, 1.0, 0.5156], ["C", 0.3333, 0.3333, 0.5156], ["C", 0.5, 0.6667, 0.5156], ["C", 0.5, 0.1667, 0.5156], ["C", 0.6667, 0.5, 0.5156], ["C", 0.8333, 0.8333, 0.5156], ["C", 0.6667, 1.0, 0.5156], ["C", 0.8333, 0.3333, 0.5156], ["C", 0.0, 0.6667, 0.5156], ["C", 0.0, 0.1667, 0.5156], ["Si", 0.1667, 0.5, 0.4754], ["Si", 0.3333, 0.8333, 0.4754], ["Si", 0.1667, 1.0, 0.4754], ["Si", 0.3333, 0.3333, 0.4754], ["Si", 0.5, 0.6667, 0.4754], ["Si", 0.5, 0.1667, 0.4754], ["Si", 0.6667, 0.5, 0.4754], ["Si", 0.8333, 0.8333, 0.4754], ["Si", 0.6667, 1.0, 0.4754], ["Si", 0.8333, 0.3333, 0.4754], ["Si", 0.0, 0.6667, 0.4754], ["Si", 0.0, 0.1667, 0.4754], ["C", 0.1667, 0.6667, 0.462], ["C", 0.3333, 0.0, 0.462], ["C", 0.1667, 0.1667, 0.462], ["C", 0.3333, 0.5, 0.462], ["C", 0.5, 0.8333, 0.462], ["C", 0.5, 0.3333, 0.462], ["C", 0.6667, 0.6667, 0.462], ["C", 0.8333, 0.0, 0.462], ["C", 0.6667, 0.1667, 0.462], ["C", 0.8333, 0.5, 0.462], ["C", 0.0, 0.8333, 0.462], ["C", 0.0, 0.3333, 0.462], ["Si", 0.1667, 0.6667, 0.4219], ["Si", 0.3333, 0.0, 0.4219], ["Si", 0.1667, 0.1667, 0.4219], ["Si", 0.3333, 0.5, 0.4219], ["Si", 0.5, 0.8333, 0.4219], ["Si", 0.5, 0.3333, 0.4219], ["Si", 0.6667, 0.6667, 0.4219], ["Si", 0.8333, 0.0, 0.4219], ["Si", 0.6667, 0.1667, 0.4219], ["Si", 0.8333, 0.5, 0.4219], ["Si", 0.0, 0.8333, 0.4219], ["Si", 0.0, 0.3333, 0.4219], ["C", 1.0, 0.5, 0.4086], ["C", 0.1667, 0.8333, 0.4086], ["C", 0.0, 0.0, 0.4086], ["C", 0.1667, 0.3333, 0.4086], ["C", 0.3333, 0.6667, 0.4086], ["C", 0.3333, 0.1667, 0.4086], ["C", 0.5, 0.5, 0.4086], ["C", 0.6667, 0.8333, 0.4086], ["C", 0.5, 1.0, 0.4086], ["C", 0.6667, 0.3333, 0.4086], ["C", 0.8333, 0.6667, 0.4086], ["C", 0.8333, 0.1667, 0.4086], ["Si", 1.0, 0.5, 0.3684], ["Si", 0.1667, 0.8333, 0.3684], ["Si", 0.0, 0.0, 0.3684], ["Si", 0.1667, 0.3333, 0.3684], ["Si", 0.3333, 0.6667, 0.3684], ["Si", 0.3333, 0.1667, 0.3684], ["Si", 0.5, 0.5, 0.3684], ["Si", 0.6667, 0.8333, 0.3684], ["Si", 0.5, 1.0, 0.3684], ["Si", 0.6667, 0.3333, 0.3684], ["Si", 0.8333, 0.6667, 0.3684], ["Si", 0.8333, 0.1667, 0.3684], ["C", 0.1667, 0.6667, 0.355], ["C", 0.3333, 0.0, 0.355], ["C", 0.1667, 0.1667, 0.355], ["C", 0.3333, 0.5, 0.355], ["C", 0.5, 0.8333, 0.355], ["C", 0.5, 0.3333, 0.355], ["C", 0.6667, 0.6667, 0.355], ["C", 0.8333, 0.0, 0.355], ["C", 0.6667, 0.1667, 0.355], ["C", 0.8333, 0.5, 0.355], ["C", 0.0, 0.8333, 0.355], ["C", 0.0, 0.3333, 0.355], ["H", 0.1667, 0.6667, 0.3322], ["H", 0.3333, 0.0, 0.3322], ["H", 0.1667, 0.1667, 0.3322], ["H", 0.3333, 0.5, 0.3322], ["H", 0.5, 0.8333, 0.3322], ["H", 0.5, 0.3333, 0.3322], ["H", 0.6667, 0.6667, 0.3322], ["H", 0.8333, 0.0, 0.3322], ["H", 0.6667, 0.1667, 0.3322], ["H", 0.8333, 0.5, 0.3322], ["H", 0.0, 0.8333, 0.3322], ["H", 0.0, 0.3333, 0.3322], ["Si", 0.9978, 0.4958, 0.0004], ["Si", 0.1602, 0.823, 0.997], ["Si", 0.004, 0.004, 0.9969], ["Si", 0.1662, 0.3336, 0.9991], ["Si", 0.3328, 0.6683, 0.9975], ["Si", 0.3337, 0.1643, 0.0063], ["Si", 0.5019, 0.5019, 0.0002], ["Si", 0.6635, 0.8293, 0.0003], ["Si", 0.5062, 0.996, 0.9986], ["Si", 0.6703, 0.3321, 0.0013], ["Si", 0.8321, 0.6675, 0.0009], ["Si", 0.8347, 0.1662, 0.0026], ["C", 0.1658, 0.6635, 0.013], ["C", 0.3335, 0.9953, 0.0103], ["C", 0.1676, 0.1668, 0.013], ["C", 0.3332, 0.4999, 0.0117], ["C", 0.499, 0.831, 0.0139], ["C", 0.5009, 0.3325, 0.0128], ["C", 0.666, 0.6656, 0.0149], ["C", 0.8353, 0.9975, 0.0122], ["C", 0.6647, 0.1633, 0.0145], ["C", 0.8331, 0.5012, 0.0142], ["C", 0.002, 0.8365, 0.0116], ["C", 0.0027, 0.332, 0.0147], ["Si", 0.1662, 0.6656, 0.0528], ["Si", 0.3332, 0.9982, 0.0532], ["Si", 0.1659, 0.1666, 0.0539], ["Si", 0.333, 0.501, 0.0526], ["Si", 0.4998, 0.8326, 0.0533], ["Si", 0.5007, 0.3339, 0.0541], ["Si", 0.6663, 0.6669, 0.054], ["Si", 0.8337, 0.9987, 0.0529], ["Si", 0.6661, 0.1655, 0.0538], ["Si", 0.8339, 0.5006, 0.0537], ["Si", 0.0002, 0.834, 0.0525], ["Si", 0.0013, 0.3341, 0.0538], ["C", 0.1667, 0.5, 0.0668], ["C", 0.3333, 0.8333, 0.0668], ["C", 0.1667, 1.0, 0.0668], ["C", 0.3333, 0.3333, 0.0668], ["C", 0.5, 0.6667, 0.0668], ["C", 0.5, 0.1667, 0.0668], ["C", 0.6667, 0.5, 0.0668], ["C", 0.8333, 0.8333, 0.0668], ["C", 0.6667, 1.0, 0.0668], ["C", 0.8333, 0.3333, 0.0668], ["C", 0.0, 0.6667, 0.0668], ["C", 0.0, 0.1667, 0.0668], ["Si", 0.1667, 0.5, 0.107], ["Si", 0.3333, 0.8333, 0.107], ["Si", 0.1667, 1.0, 0.107], ["Si", 0.3333, 0.3333, 0.107], ["Si", 0.5, 0.6667, 0.107], ["Si", 0.5, 0.1667, 0.107], ["Si", 0.6667, 0.5, 0.107], ["Si", 0.8333, 0.8333, 0.107], ["Si", 0.6667, 1.0, 0.107], ["Si", 0.8333, 0.3333, 0.107], ["Si", 0.0, 0.6667, 0.107], ["Si", 0.0, 0.1667, 0.107], ["C", 0.1667, 0.6667, 0.1204], ["C", 0.3333, 0.0, 0.1204], ["C", 0.1667, 0.1667, 0.1204], ["C", 0.3333, 0.5, 0.1204], ["C", 0.5, 0.8333, 0.1204], ["C", 0.5, 0.3333, 0.1204], ["C", 0.6667, 0.6667, 0.1204], ["C", 0.8333, 0.0, 0.1204], ["C", 0.6667, 0.1667, 0.1204], ["C", 0.8333, 0.5, 0.1204], ["C", 0.0, 0.8333, 0.1204], ["C", 0.0, 0.3333, 0.1204], ["Si", 0.1667, 0.6667, 0.1605], ["Si", 0.3333, 0.0, 0.1605], ["Si", 0.1667, 0.1667, 0.1605], ["Si", 0.3333, 0.5, 0.1605], ["Si", 0.5, 0.8333, 0.1605], ["Si", 0.5, 0.3333, 0.1605], ["Si", 0.6667, 0.6667, 0.1605], ["Si", 0.8333, 0.0, 0.1605], ["Si", 0.6667, 0.1667, 0.1605], ["Si", 0.8333, 0.5, 0.1605], ["Si", 0.0, 0.8333, 0.1605], ["Si", 0.0, 0.3333, 0.1605], ["C", 1.0, 0.5, 0.1738], ["C", 0.1667, 0.8333, 0.1738], ["C", 0.0, 0.0, 0.1738], ["C", 0.1667, 0.3333, 0.1738], ["C", 0.3333, 0.6667, 0.1738], ["C", 0.3333, 0.1667, 0.1738], ["C", 0.5, 0.5, 0.1738], ["C", 0.6667, 0.8333, 0.1738], ["C", 0.5, 1.0, 0.1738], ["C", 0.6667, 0.3333, 0.1738], ["C", 0.8333, 0.6667, 0.1738], ["C", 0.8333, 0.1667, 0.1738], ["Si", 1.0, 0.5, 0.214], ["Si", 0.1667, 0.8333, 0.214], ["Si", 0.0, 0.0, 0.214], ["Si", 0.1667, 0.3333, 0.214], ["Si", 0.3333, 0.6667, 0.214], ["Si", 0.3333, 0.1667, 0.214], ["Si", 0.5, 0.5, 0.214], ["Si", 0.6667, 0.8333, 0.214], ["Si", 0.5, 1.0, 0.214], ["Si", 0.6667, 0.3333, 0.214], ["Si", 0.8333, 0.6667, 0.214], ["Si", 0.8333, 0.1667, 0.214], ["C", 0.1667, 0.6667, 0.2274], ["C", 0.3333, 0.0, 0.2274], ["C", 0.1667, 0.1667, 0.2274], ["C", 0.3333, 0.5, 0.2274], ["C", 0.5, 0.8333, 0.2274], ["C", 0.5, 0.3333, 0.2274], ["C", 0.6667, 0.6667, 0.2274], ["C", 0.8333, 0.0, 0.2274], ["C", 0.6667, 0.1667, 0.2274], ["C", 0.8333, 0.5, 0.2274], ["C", 0.0, 0.8333, 0.2274], ["C", 0.0, 0.3333, 0.2274], ["H", 0.1667, 0.6667, 0.2502], ["H", 0.3333, 0.0, 0.2502], ["H", 0.1667, 0.1667, 0.2502], ["H", 0.3333, 0.5, 0.2502], ["H", 0.5, 0.8333, 0.2502], ["H", 0.5, 0.3333, 0.2502], ["H", 0.6667, 0.6667, 0.2502], ["H", 0.8333, 0.0, 0.2502], ["H", 0.6667, 0.1667, 0.2502], ["H", 0.8333, 0.5, 0.2502], ["H", 0.0, 0.8333, 0.2502], ["H", 0.0, 0.3333, 0.2502], ["O", 0.8245, 0.1708, 0.6171], ["O", 0.8836, 0.7893, 0.7649], ["O", 0.9692, 0.8329, 0.6541], ["Si", 0.2712, 0.6635, 0.6537], ["O", 0.2324, 0.8549, 0.8861], ["N", 0.3307, 0.9675, 0.8322], ["Si", 0.8277, 0.4992, 0.6272], ["Si", 0.8305, 0.3238, 0.9548], ["O", 0.2174, 0.5078, 0.6683], ["Si", 0.8885, 0.9176, 0.6391], ["O", 0.9096, 0.6672, 0.7036], ["N", 0.639, 0.8024, 0.9638], ["Si", 0.8628, 0.206, 0.9015], ["Si", 0.8142, 0.2912, 0.702], ["N", 0.3339, 0.6876, 0.9609], ["O", 0.7917, 0.1665, 0.7267], ["O", 0.0497, 0.8669, 0.8032], ["Si", 0.6647, 0.6629, 0.953], ["Si", 0.6709, 0.6802, 0.8499], ["Si", 0.6692, 0.519, 0.9012], ["N", 0.3455, 0.1938, 0.6191], ["O", 0.5019, 0.5988, 0.8419], ["O", 0.6609, 0.943, 0.7614], ["Al", 0.1442, 0.6411, 0.947], ["O", 0.7821, 0.2557, 0.924], ["Si", 0.1905, 0.9949, 0.8202], ["O", 0.2362, 0.2092, 0.9209], ["N", 0.1315, 0.698, 0.665], ["O", 0.7355, 0.8401, 0.6187], ["O", 0.4888, 0.8897, 0.8628], ["O", 0.2202, 0.9896, 0.7477], ["Si", 0.5002, 0.8252, 0.9491], ["O", 0.4394, 0.7759, 0.6636], ["Si", 0.3349, 0.3416, 0.6309], ["O", 0.5296, 0.8398, 0.9148], ["O", 0.8273, 0.6403, 0.6143], ["O", 0.6774, 0.6523, 0.9194], ["O", 0.4407, 0.6044, 0.7013], ["O", 0.9849, 0.6132, 0.8665], ["O", 0.797, 0.4872, 0.9091], ["O", 0.494, 0.0313, 0.7361], ["O", 0.4818, 0.0352, 0.6199], ["O", 0.5866, 0.4658, 0.6913], ["O", 0.6877, 0.3281, 0.9671], ["O", 0.0957, 0.5513, 0.8035], ["Si", 0.3705, 0.269, 0.7878], ["Si", 0.0924, 0.5578, 0.7685], ["Si", 0.1512, 0.6839, 0.8794], ["O", 0.3353, 0.3551, 0.6649], ["O", 0.7459, 0.0588, 0.887], ["O", 0.2914, 0.6556, 0.6193], ["Si", 0.7262, 0.0142, 0.7928], ["O", 0.8096, 0.184, 0.7899], ["Al", 0.7458, 0.6253, 0.686], ["O", 0.0306, 0.0409, 0.9621], ["O", 0.9708, 0.4954, 0.6161], ["O", 0.2253, 0.358, 0.7146], ["O", 0.4055, 0.2024, 0.7152], ["O", 0.2254, 0.1319, 0.8009], ["O", 0.6865, 0.7441, 0.6756], ["O", 0.8329, 0.5218, 0.6612], ["Si", 0.5487, 0.7585, 0.6862], ["Si", 0.2799, 0.993, 0.8663], ["O", 0.1895, 0.3326, 0.6167], ["O", 0.9657, 0.4441, 0.699], ["Si", 0.2304, 0.5876, 0.8239], ["O", 0.1462, 0.796, 0.9634], ["O", 0.3278, 0.3424, 0.8682], ["O", 0.8121, 0.6769, 0.9667], ["O", 0.5186, 0.2163, 0.6642], ["Al", 0.9063, 0.2589, 0.7603], ["O", 0.791, 0.2252, 0.67], ["Si", 0.4435, 0.8928, 0.8297], ["O", 0.5133, 0.3825, 0.9087], ["Si", 0.4085, 0.1076, 0.6406], ["O", 0.3666, 0.7398, 0.8126], ["N", 0.0974, 0.5896, 0.9102], ["O", 0.6059, 0.8988, 0.7068], ["Si", 0.6281, 0.0034, 0.733], ["N", 0.985, 0.479, 0.9643], ["O", 0.2486, 0.4445, 0.8239], ["Si", 0.9773, 0.5893, 0.6847], ["O", 0.5275, 0.5123, 0.9659], ["O", 0.8375, 0.1851, 0.9688], ["O", 0.6901, 0.8136, 0.8696], ["O", 0.9181, 0.3422, 0.8799], ["O", 0.6845, 0.3562, 0.6156], ["Si", 0.8733, 0.8278, 0.7976], ["O", 0.6911, 0.5645, 0.8684], ["Si", 0.1259, 0.8421, 0.6489], ["Si", 0.3795, 0.431, 0.8382], ["O", 0.9862, 0.1867, 0.9183], ["O", 0.7742, 0.7151, 0.8222], ["O", 0.1632, 0.3184, 0.9643], ["O", 0.3361, 0.3623, 0.7657], ["O", 0.1198, 0.7111, 0.7583], ["O", 0.8361, 0.9562, 0.8017], ["O", 0.6812, 0.3101, 0.7098], ["Si", 0.5399, 0.2996, 0.6944], ["O", 0.4477, 0.3626, 0.8162], ["O", 0.2281, 0.63, 0.8569], ["O", 0.5202, 0.977, 0.9642], ["O", 0.144, 0.0071, 0.8529], ["N", 0.8846, 0.0312, 0.6627], ["O", 0.3791, 0.1346, 0.8849], ["Si", 0.1006, 0.1864, 0.9409], ["O", 0.0116, 0.0078, 0.6147], ["O", 0.5974, 0.9805, 0.8143], ["O", 0.2712, 0.9865, 0.6589], ["O", 0.9393, 0.4316, 0.7569], ["O", 0.0541, 0.2384, 0.7568], ["O", 0.4757, 0.4856, 0.617], ["Al", 0.0683, 0.837, 0.7609], ["Si", 0.6117, 0.8962, 0.8839], ["Si", 0.3586, 0.2679, 0.8957], ["O", 0.4571, 0.2034, 0.7708], ["Si", 0.9337, 0.494, 0.8924], ["O", 0.1517, 0.8291, 0.6154], ["Si", 0.309, 0.4559, 0.688], ["Si", 0.2089, 0.3718, 0.7488], ["O", 0.2194, 0.5262, 0.7564], ["Si", 0.8384, 0.1385, 0.6496], ["Si", 0.3888, 0.1007, 0.7424]]}, "definitions": "The barrier for holes is the channel's valence edge less the insulator's, and that for electrons is the insulator's conduction edge less the channel's. By our own rule, the glass's valence edge passes over one filled level for every 20 anions, which in oxides usually puts it 0.2 to 0.7 eV under the highest, and with nitrogen can put it further. Its conduction edge passes over up to as many empty levels that are spread over fewer than ten atoms.", "run_times": ["r²SCAN and HSE06 on the channel's crystal (8 atoms): 8 s on 16 vCPUs (Intel Xeon).", "melt, quench and vibrations of the glass with PET-MAD, 6 runs (117 atoms): 2,857 to 3,039 s each on 4 vCPUs (AMD EPYC).", "r²SCAN relaxation of the glass in the DFT code, 6 runs (117 atoms): 100 to 266 s each on 16 vCPUs (AMD EPYC, Intel Xeon).", "levels of the glass in the DFT code, once with HSE06 and twice with dielectric-dependent PBE0, 6 runs (117 atoms): 205 to 927 s each on 16 vCPUs (AMD EPYC, Intel Xeon).", "melt and quench of the insulator on the channel with PET-MAD, 10 runs (291 atoms): 1,005 to 1,940 s each on 16 vCPUs (AMD EPYC, Intel Xeon).", "r²SCAN relaxation of the stack in the DFT code, 10 runs (387 atoms): 140 to 249 s each on 16 vCPUs (AMD EPYC, Intel Xeon)."]}